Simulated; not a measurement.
{"formula": "Sr3Al4O9", "space_group": "P-1", "property": "Seebeck coefficient against doping and temperature", "of": {"carriers": "holes"}, "method": {"name": "Boltzmann equation at a constant relaxation time, on HSE06's bands with spin–orbit coupling, as our own script fitted them to its levels and r²SCAN's", "program": "The DFT code and BoltzTraP2 26.3.1", "known_error": "In our only tests with gaps over 1 eV in r²SCAN, on three oxides and TiCoSb, whose gaps reach 2.2 eV, it fell short of all 14 measured coefficients, typically by a third. Our checks add no k-points between the lines that a note describes, so a value can occasionally be off by several times what they show, above all where many bands cross near an edge, as in a supercell."}, "notes": ["Each mass is that of one parabolic band with as many holes and the same conductivity or Seebeck coefficient.", "The values without an axis are for grains of all orientations side by side. In so low a symmetry the axes are the conductivity's principal ones, which are found anew at each doping and temperature.", "While one sign of carrier conducts, the coefficient depends on how the relaxation time changes with energy, and not on its length. The second set of values has scattering in proportion to the density of states, which in doped crystals missed measurements by more, nearly always falling short, and sometimes had the wrong sign.", "Doping only moves the Fermi level in the static crystal's bands, which is crude at 10²¹ per cm³. Phonon drag and polarons are left out, and whether the crystal can be so doped or so heated isn't calculated.", "The remaining notes are on the crystal's structure and ground state.", "The gap in r²SCAN is typically 20 to 30% too narrow, by our tests."], "caution": "Some of these results are doubtful; see the notes after them.", "structure": {"cell": {"a": 6.631, "b": 7.902, "c": 9.542, "alpha": 84.87, "beta": 73.1, "gamma": 73.84}, "sites": [["Sr", "2i", 0.0526, 0.0564, 0.1901], ["Sr", "2i", 0.1812, 0.5686, 0.1693], ["Sr", "2i", 0.3081, 0.2129, 0.4568], ["Al", "2i", 0.2556, 0.7386, 0.4395], ["Al", "2i", 0.3306, 0.5546, 0.7354], ["Al", "2i", 0.3986, 0.1757, 0.8008], ["Al", "2i", 0.4335, 0.8121, 0.9189], ["O", "2i", 0.0265, 0.8097, 0.3748], ["O", "2i", 0.2056, 0.7211, 0.6301], ["O", "2i", 0.2137, 0.3771, 0.7786], ["O", "2i", 0.2586, 0.0194, 0.8881], ["O", "2i", 0.297, 0.6557, 0.901], ["O", "2i", 0.3024, 0.2384, 0.1959], ["O", "2i", 0.3904, 0.5237, 0.3621], ["O", "2i", 0.4152, 0.8036, 0.1064], ["O", "2i", 0.4347, 0.8818, 0.3816]], "relaxed_in": "r²SCAN", "starting_structure": "a guess, made by putting other elements into another crystal's structure, and relaxing or resizing it with learned potentials"}, "values": {"net_doping_per_cm3": [1e+18, 1e+19, 1e+20, 1e+21], "seebeck_coefficient_microvolt_per_K": {"300 K": [751, 552, 354, 160], "600 K": [807, 609, 410, 212], "900 K": [837, 638, 440, 241]}, "seebeck_coefficient_with_scattering_by_density_of_states_microvolt_per_K": {"300 K": [727, 529, 332, 153], "600 K": [799, 601, 403, 206], "900 K": [828, 629, 431, 232]}, "seebeck_coefficient_by_axis_microvolt_per_K": {"best conducting": {"300 K": [758, 560, 362, 165], "600 K": [803, 605, 406, 205], "900 K": [829, 631, 432, 233]}, "second": {"300 K": [743, 545, 347, 164], "600 K": [827, 629, 431, 234], "900 K": [852, 653, 455, 254]}, "third": {"300 K": [747, 548, 350, 145], "600 K": [786, 587, 389, 190], "900 K": [827, 628, 430, 234]}}, "conductivity_over_relaxation_time_1e18_per_ohm_m_s": {"300 K": [0.0028, 0.028, 0.28, 2.5], "600 K": [0.002, 0.02, 0.2, 1.8], "900 K": [0.0016, 0.016, 0.16, 1.5]}, "conductivity_over_relaxation_time_by_axis_1e18_per_ohm_m_s": {"best conducting": {"300 K": [0.0036, 0.036, 0.35, 3.3], "600 K": [0.0026, 0.026, 0.26, 2.4], "900 K": [0.002, 0.02, 0.19, 1.8]}, "second": {"300 K": [0.0026, 0.026, 0.26, 2.2], "600 K": [0.002, 0.02, 0.2, 1.9], "900 K": [0.0017, 0.017, 0.17, 1.6]}, "third": {"300 K": [0.0023, 0.023, 0.22, 1.9], "600 K": [0.0014, 0.014, 0.14, 1.2], "900 K": [0.001, 0.01, 0.1, 0.94]}}, "fermi_level_below_the_valence_band_top_eV": {"300 K": [-0.17, -0.11, -0.05, 0.02], "600 K": [-0.4, -0.28, -0.16, -0.03], "900 K": [-0.63, -0.45, -0.27, -0.09]}, "conductivity_mass_in_electron_masses": {"300 K": [10, 10, 10, 12], "600 K": [14, 14, 14, 15], "900 K": [18, 18, 18, 19]}, "seebeck_mass_in_electron_masses": {"300 K": [7.3, 7.3, 7.3, 6.7], "600 K": [5.7, 5.7, 5.6, 5.3], "900 K": [4.8, 4.8, 4.7, 4.5]}, "highest_power_factor_over_relaxation_time_1e10_W_per_m_K2_s": {"300 K": 6.4, "600 K": 8.3, "900 K": 8.6}, "doping_at_that_power_factor_per_cm3": {"300 K": 7e+20, "600 K": 1e+21, "900 K": 1e+21}, "seebeck_coefficient_at_that_power_factor_microvolt_per_K": {"300 K": 185, "600 K": 212, "900 K": 241}, "gap_of_these_bands_eV": 5.56}, "ground_state": {"method": "r²SCAN", "program": "dft", "energy_above_hull_meV_per_atom": 0, "magnetic_order": "none"}, "notes_on_the_results": {"notes": ["The holes are so heavy that they may hop rather than move in bands, which the calculation assumes.", "The bands are r²SCAN's, corrected by a fit to HSE06's own levels at 37 k-points. Near the edges the fit misses a point that is left out of it by about 2 meV, on average.", "The bands have a gap of 5.56 eV, against a gap of 4.54 eV in r²SCAN with spin–orbit coupling.", "Within 0.3 eV of their top, the valence bands have maxima at the zone-boundary point k = (0.5, 0.5, 0) (one valley), at the zone-boundary point k = (0.5, 0.5, 0.5) (one valley, 0.05 eV lower), at the zone-boundary point k = (0.5, 0, 0.5) (one valley, 0.14 eV lower) and at a point near k = (0.33, 0.15, 0.33) (2 valleys, 0.19 eV lower). Here k is in the reciprocal axes of the conventional cell. Valleys with a barrier of under 15 meV between them count as one. Where two bands cross, the interpolation can make the crossing look like a valley.", "The sums count the calculated bands' states within 1.2 eV of the band edges, with BoltzTraP2's limit on the Fermi function's argument (fd._FD_XMAX) set to 60. For the second set, our script finds the mean squared velocity at each energy in bins of 0.005 meV, on up to eight randomly shifted k-meshes.", "BoltzTraP2 interpolated the bands from 964 k-points that symmetry leaves distinct, and misses further points near the edges by about 1 meV. The crystal's lattice planes lie up to 9.1 Å apart, so each k-point near a band edge was put on a line of 16 across the zone, at right angles to those planes. As a check, the sums were repeated with lines of half as many, and with a Fourier series that is smoother from one line to the next, each time with other random shifts. That changes the given tables of Seebeck coefficients and conductivities by 2% or less, with a coefficient's size taken as at least 86 μV/K and at most 500.", "The highest power factor is sought among the dopings of 10¹⁷ to 10²¹ per cm³ that give the coefficient the carriers' own sign, and leave the Fermi level within 0.5 eV of the gap. At 600 and 900 K it is still rising at one of those limits."]}, "run_times": {"this_property": ["r²SCAN+SOC single point with band energies, 5 runs (32 atoms, 24 k-points): from 20 s (bands at 7 k-points) to 60 s (bands at 51 k-points) on 16 vCPUs (AMD EPYC), summing to 4.1 min.", "Gaussian-process model of a hybrid's correction to the bands, 3 runs: 1 to 2 s each on 4 vCPUs (AMD EPYC), summing to 5 s.", "HSE06+SOC single point with band energies, 4 runs (32 atoms, 12 k-points, light settings): from 78 s (bands at 6 k-points) to 98 s (bands at 9 k-points) on 32 vCPUs (AMD EPYC), summing to 5.9 min.", "r²SCAN+SOC single point with band energies, 10 runs (32 atoms, 24 k-points): from 82 s to 2.6 min (both of those: bands at 84 k-points) on 16 vCPUs (Intel Xeon), summing to 17 min.", "BoltzTraP2, band interpolation and Boltzmann transport, 3 runs (32 atoms, 22 bands): from 26 s to 31 s (both of those: 964 irreducible k-points) on 4 vCPUs (AMD EPYC), summing to 84 s.", "BoltzTraP2, band interpolation and search for valleys (32 atoms, 22 bands, 132 irreducible k-points): 3 s on 4 vCPUs (AMD EPYC).", "Together these used 9.0 vCPU-hours."]}}